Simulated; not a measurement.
{"formula": "CaC2", "space_group": "I4/mmm", "property": "elastic stiffness", "method": {"name": "r²SCAN, from the stresses under strains of about 1% with the atoms relaxed, at 0 K", "program": "dft", "known_error": "In our tests of r²SCAN on semiconductors and insulators without moments, the bulk modulus was typically 6% from the measured one (167 crystals), and the shear modulus 4%, mostly too high (57)."}, "notes": ["The constants are the independent ones, in Voigt's notation, with x along a and y in the plane of a and b.", "The remaining notes are on the crystal's structure and ground state.", "The gap in r²SCAN is typically 20 to 30% too narrow, by our tests."], "caution": "Some of these results are doubtful; see the notes after them.", "structure": {"cell": {"a": 3.866, "c": 6.393}, "sites": [["Ca", "2a", 0, 0, 0], ["C", "4e", 0, 0, 0.4021]], "relaxed_in": "r²SCAN", "starting_structure": "a calculated one from the Materials Project"}, "values": {"bulk_modulus_GPa": null, "shear_modulus_GPa": null, "young_modulus_GPa": null, "poisson_ratio": null, "elastically_stable": false, "elastic_constants_GPa": {"C11": 105, "C12": 29.9, "C13": 18.9, "C33": 235, "C44": -0.6, "C66": 45.3}, "density_g_per_cm3": 2.23}, "measured": ["Measured: density 2.22 g/cm³ (C11 tetragonal).", "Measured: density 2.22 g/cm³ (tetragonal, 298 K)."], "ground_state": {"method": "r²SCAN", "program": "dft", "energy_above_hull_meV_per_atom": 94, "magnetic_order": "none"}, "notes_on_the_results": {"notes": ["The crystal is mechanically unstable, and has no moduli: the strain ε₄ lowers its energy. That strain's stiffness is so near zero that a small error could reverse this."]}, "run_times": {"this_property": ["r²SCAN relaxation in a fixed cell for the elastic constants, 4 runs (3 atoms, 432 k-points, 4 steps): 7 to 8 s each on 4 vCPUs (AMD EPYC), summing to 31 s."]}}